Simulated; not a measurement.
{"formula": "CuI", "space_group": "P6_3mc", "property": "band gap under pressure", "method": {"name": "r²SCAN+rVV10, from cells of slightly less and more volume with the shape and atoms relaxed, at 0 K", "program": "dft", "known_error": "In our tests of r²SCAN on nine mostly stiff crystals without moments, the gap's dE/d ln V was on average 1.0 eV from the measured one and its dE/dP 7 meV per GPa, though a soft crystal's error per GPa can be many times that."}, "notes": ["The slopes leave out spin–orbit coupling, which can change them.", "The remaining notes are on the crystal's structure and ground state.", "r²SCAN binds monovalent Cu in halides too weakly against divalent Cu and the metal, by 0.3 to 0.5 eV for each Cu atom in our tests against measurement. So it makes the real CuCl, CuBr and CuI unstable, and halides with less Cu too stable.", "r²SCAN+rVV10 puts Cu's and Ag's filled d levels too high, so such a compound's gap is typically 1 to 2 eV too narrow, and can close.", "With spin–orbit coupling a gap in r²SCAN+rVV10 is usually too narrow, so it needn't be nearer the real one than the gap without."], "caution": "The crystal's structure or ground state is in some doubt; see the notes after the results.", "values": {"gap_slope_with_pressure_meV_per_GPa": 65.4, "gap_slope_with_log_volume_eV": -3.09, "least_direct_gap_slope_with_log_volume_eV": -3.09, "hydrostatic_bulk_modulus_GPa": 47.2}, "measured": ["Measured on CuI (F-43m): bulk modulus 36.6 GPa (powder, high-pressure neutron diffraction).", "Measured on CuI (F-43m): bulk modulus 35.5 GPa."], "structure": {"cell": {"a": 4.212, "c": 6.958}, "sites": [["Cu", "2b", "1/3", "2/3", 0], ["I", "2b", "1/3", "2/3", 0.3711]], "relaxed_in": "r²SCAN+rVV10", "starting_structure": "a calculated one from the Materials Project"}, "ground_state": {"method": "r²SCAN+rVV10", "program": "dft", "energy_above_hull_meV_per_atom": 28, "band_gap_eV": 1.73, "band_gap_with_spin_orbit_eV": 1.57, "magnetic_order": "none"}, "notes_on_the_results": {"notes": ["With 2% less and more volume (steps of 0.02 in ln V), and the shape and atoms relaxed, the pressure changes by +0.99 and −0.90 GPa, which is a bulk modulus of 47.2 GPa. Each 1% of volume changes a by 0.35% and c by 0.29%.", "The r²SCAN+rVV10 gap changes by +63 meV when squeezed and by −61 meV when stretched, so dE/d ln V is −3.09 eV and dE/dP is 65.4 meV per GPa.", "The gap stays direct, so the least direct gap has nearly the same slope.", "The remaining notes are on the crystal's structure and ground state.", "Another structure of this formula, one from the Materials Project in space group P3m1, lies 14 meV per atom below the crystal."]}, "run_times": {"this_property": ["r²SCAN+rVV10 relaxation in a fixed cell, 5 runs (4 atoms, 486 k-points): from 14 s (1 step) to 40 s (3 steps) on 4 vCPUs, summing to 2.5 min.", "r²SCAN+rVV10 single point with band energies, 3 runs (4 atoms, bands at 48 k-points): from 13 s to 19 s (both of those: 144 k-points) on 4 vCPUs, summing to 45 s.", "Together these used 13 vCPU-minutes."]}}